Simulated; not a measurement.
{"formula": "BaVS3", "space_group": "Cc", "property": "band gap and magnetic moments under pressure", "method": {"name": "r²SCAN, from cells of slightly less and more volume with the shape and atoms relaxed, at 0 K", "program": "dft", "known_error": "In our tests of r²SCAN on nine mostly stiff crystals without moments, the gap's dE/d ln V was on average 1.0 eV from the measured one and its dE/dP 7 meV per GPa, though a soft crystal's error per GPa can be many times that, and those tests say nothing of a magnet's slopes."}, "notes": ["The remaining notes are on the crystal's structure and ground state.", "r²SCAN can choose the wrong magnetic order, or give one to a crystal that really has none."], "caution": "The crystal's structure or ground state is in some doubt; see the notes after the results.", "values": {"gap_slope_with_pressure_meV_per_GPa": -77.6, "gap_slope_with_log_volume_eV": 2.67, "least_direct_gap_slope_with_log_volume_eV": 2.67, "log_moment_slope_with_log_volume": 0.35, "hydrostatic_bulk_modulus_GPa": 34.4}, "structure": {"cell": {"a": 6.882, "b": 11.819, "c": 5.922, "beta": 99.84}, "sites": [["Ba", "4a", 0, 0.1703, 0], ["V", "4a", 0.0161, 0.457, 0.6855], ["S", "4a", 0.017, 0.2975, 0.5146], ["S", "4a", 0.2461, 0.4381, 0.0302], ["S", "4a", 0.2834, 0.0593, 0.4337]], "relaxed_in": "r²SCAN", "starting_structure": "a calculated one from the Materials Project"}, "ground_state": {"method": "r²SCAN", "program": "dft", "energy_above_hull_meV_per_atom": 6, "band_gap_eV": 0.73, "magnetic_order": "ferromagnetic"}, "notes_on_the_results": {"notes": ["With 2% less and more volume (steps of 0.02 in ln V), and the shape and atoms relaxed, in the same magnetic order, the pressure changes by +0.71 and −0.67 GPa, which is a bulk modulus of 34.4 GPa. Each 1% of volume changes a by 0.43%, b by 0.32% and c by 0.33%, and the angles too.", "The r²SCAN gap changes by −55 meV when squeezed and by +52 meV when stretched, so dE/d ln V is 2.67 eV and dE/dP is −77.6 meV per GPa.", "The gap stays direct, so the least direct gap has nearly the same slope.", "The integral of the spin density's size, which is 0.28 μB per atom, changes by −0.67% when squeezed and by +0.74% when stretched, so d ln m/d ln V is 0.35. The net moment doesn't change.", "The remaining notes are on the crystal's structure and ground state.", "The crystal's relaxation began in space group C222_1 with 10 atoms in the primitive cell, and didn't keep that symmetry.", "Without a U, the gap in r²SCAN of a compound with moments on an open d shell can be several times too narrow."]}, "run_times": {"this_property": ["r²SCAN relaxation in a fixed cell, 11 runs (20 atoms, 96 k-points, spin-polarised): from 1.7 min (2 steps) to 4.7 min (5 steps) on 16 vCPUs (AMD EPYC), summing to 31 min.", "r²SCAN single point, 3 runs (10 atoms, 210 k-points, spin-polarised): 27 to 37 s each on 16 vCPUs (AMD EPYC), summing to 93 s.", "r²SCAN single point with band energies, 3 runs (10 atoms, 210 k-points, bands at 97 k-points, spin-polarised): 33 to 55 s each on 16 vCPUs (AMD EPYC), summing to 2.0 min.", "Together these used 9.3 vCPU-hours."]}}